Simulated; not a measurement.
{"formula": "Y6Co2Ag", "space_group": "Immm", "property": "relaxed structure and formation energy", "method": {"name": "r²SCAN", "program": "dft", "known_error": "On magnetic metals in our tests, it missed measured formation enthalpies by 0.08 eV per atom and volumes by 2% on average. Its competing phases and elements may have used any of our builds. Put on one zero, their energies agreed within 0.13 meV per atom in nine of ten, but about one magnetic run in fifty ended in another state."}, "notes": ["A learned potential took the relaxation's first steps, and DFT finished it. No distortion of lower symmetry was looked for, except any that an order of spins or orbitals brings, so the crystal may be unstable against one.", "The hull is built from a list of measured and predicted phases of these elements, in the same method. Most of those were relaxed by a learned potential and then loosely by DFT, which in a few left the potential's cell as it was.", "In our tests the cohesive energies of 22 transition metals missed by 0.4 eV per atom on average, and a compound carries its elements' errors in proportion.", "The states at the Fermi level are averaged over about 0.1 eV.", "A label such as Y1 counts that element's sites, in the structure's order.", "The formation energy is relative to hcp Y (ferromagnetic in r²SCAN, unlike the real metal; the moments lower that metal by about 40 meV per Y atom), ferromagnetic fcc Co (lower in r²SCAN than its usual form) and fcc Ag.", "Our list of phases has no other structure of this formula, so none was compared.", "r²SCAN puts the magnetic metals Cr, Fe and Co too low in energy beside many of their compounds, so one that has been made can seem unstable, most of all where that element is among its competing phases. In our tests, the formation energies of CoSb, Co₂P, Zr₂Co, HfCo₂, FeGe, FeSi and Cr₃Si lay about 0.1 to 0.2 eV per atom above measured ones, but those of Pt's alloys with Cr or Fe (CrPt₃, FePt, FePt₃ and Fe₃Pt) lay about as far below.", "r²SCAN can give a metal moments that are too large, or that the real one lacks, and can choose the wrong order."], "values": {"formation_energy_eV_per_atom": -0.103, "energy_above_hull_meV_per_atom": 23, "cohesive_energy_eV_per_atom": 4.22, "band_gap_eV": 0.0, "states_at_fermi_level_per_eV_per_atom": 1.0, "unenhanced_sommerfeld_coefficient_mJ_per_K2_per_mol_of_atoms": 2.35, "density_g_per_cm3": 5.6, "volume_Å3_per_atom": 25.03, "magnetic_order": "antiferromagnetic", "kind_of_order_is_decided_in_this_method": true, "net_moment_μB_per_formula_unit": 0.0, "dimensions_of_bonding": 3, "is_polar": false, "nearest_neighbours_Å": {"Co–Co": 2.18, "Y–Co": 2.76, "Y–Ag": 3.05}, "neighbours": {"Y1": "2 Co at 2.76 and 3.32 Å, 2 Ag at 3.05 and 3.19 Å and 8 Y at 3.49 to 3.60 Å", "Y2": "3 Co (1 at 2.78 and 2 at 2.91 Å), 1 Ag at 3.41 Å and 10 Y at 3.43 to 3.72 Å", "Y3": "3 Co (2 at 2.89 and 1 at 3.01 Å), 2 Ag at 3.14 and 3.72 Å and 9 Y at 3.46 to 3.72 Å", "Co1": "8 Y (2 at 2.76, 4 at 2.91 and 2 at 3.01 Å), 1 Ag at 3.22 Å and 1 Co at 3.22 Å", "Co2": "1 Co at 2.18 Å and 8 Y (2 at 2.78, 4 at 2.89 and 2 at 3.32 Å)", "Ag1": "12 Y (4 at 3.19, 4 at 3.41 and 4 at 3.72 Å) [icosahedron]", "Ag2": "8 Y (4 at 3.05 and 4 at 3.14 Å) and 2 Co at 3.22 Å"}, "lowest_mixture_of_other_formulas": [{"formula": "YCo", "space_group": "R-3m", "share_of_atoms": 0.444, "formation_energy_eV_per_atom": -0.116, "structure_is_from": "the Materials Project"}, {"formula": "Y2Ag", "space_group": "Pnma", "share_of_atoms": 0.333, "formation_energy_eV_per_atom": -0.221, "structure_is_by_analogy": true}, {"formula": "Y", "share_of_atoms": 0.222}], "energy_above_that_mixture_meV_per_atom": 23}, "structure": {"cell": {"a": 9.334, "b": 9.658, "c": 9.997}, "sites": [["Y", "8l", 0, 0.3068, 0.2409], ["Y", "8m", 0.184, 0, 0.1717], ["Y", "8n", 0.2806, 0.321, 0], ["Co", "4g", 0, 0.1668, 0], ["Co", "4i", 0, 0, 0.391], ["Ag", "2b", 0, 0.5, 0.5], ["Ag", "2d", 0.5, 0, 0.5]], "relaxed_in": "r²SCAN", "before_relaxation": {"source": "a calculated one from the Alexandria database", "space_group": "Immm", "cell": {"a": 9.321, "b": 9.682, "c": 9.896}, "sites": [["Y", "8l", 0, 0.3, 0.2322], ["Y", "8m", 0.1889, 0, 0.1754], ["Y", "8n", 0.2837, 0.3187, 0], ["Co", "4g", 0, 0.1544, 0], ["Co", "4i", 0, 0, 0.3867], ["Ag", "2b", 0, 0.5, 0.5], ["Ag", "2d", 0.5, 0, 0.5]]}}, "run_times": {"relaxation_and_ground_state": ["The learned potential PET-OMat, first guess at the structure, which DFT may not use (18 atoms): 7 s on 4 vCPUs (AMD EPYC).", "r²SCAN single point, 2 runs (18 atoms): 29 s (96 k-points, light settings) and 54 s (3×3×3 k-mesh, spin-polarised) on 4 vCPUs (AMD EPYC).", "r²SCAN single point, 18 runs (spin-polarised): from 18 s (18 atoms, 96 k-points, light settings) to 4.5 min (36 atoms, 64 k-points, light settings) on 16 vCPUs (AMD EPYC), summing to 20 min.", "r²SCAN relaxation, 2 runs (spin-polarised): 44 s (18 atoms, 96 k-points, 7 steps) and 64 s (36 atoms, 54 k-points, 5 steps) on 16 vCPUs (AMD EPYC).", "r²SCAN single point, 4 runs (spin-polarised, light settings): from 1.9 min (18 atoms, 96 k-points) to 2.8 min (36 atoms, 64 k-points) on 16 vCPUs (AMD EPYC), summing to 9.8 min.", "r²SCAN single point with band energies (36 atoms, 108 k-points, bands at 84 k-points, spin-polarised): 3.2 min on 16 vCPUs (AMD EPYC).", "Together these used 9.4 vCPU-hours."]}}